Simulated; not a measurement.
{"formula": "V3Al2C", "space_group": "P4_132", "property": "electric field gradients and quadrupole couplings", "method": {"name": "r²SCAN", "program": "dft", "known_error": "In our tests on 74 crystals, 83 quadrupole couplings of various elements lay typically 10% from the measured ones, and within 25% four times in five, though small ones can be far off."}, "notes": ["The gradients are for atoms at rest. Vzz is the tensor's principal value of largest size. A coupling is the size of eQVzz/h, for the isotope's tabulated quadrupole moment Q (Stone, IAEA, INDC(NDS)-0833, 2021)."], "caution": "Some of these results are doubtful; see the notes after them.", "structure": {"cell": {"a": 6.639}, "sites": [["V", "12d", 0.125, 0.207, 0.457], ["Al", "8c", 0.0683, 0.0683, 0.0683], ["C", "4a", 0.375, 0.375, 0.375]], "relaxed_in": "r²SCAN", "starting_structure": "a guess, made by putting other elements into another crystal's structure, and relaxing or resizing it with learned potentials"}, "values": {"sites": {"V": {"Vzz_1e21_V_per_m2": -7.4, "asymmetry": 0.99, "isotope": "51V", "quadrupole_coupling_size_MHz": 9.31, "highest_NQR_line_MHz": 1.78}, "Al": {"Vzz_1e21_V_per_m2": -0.75, "asymmetry": 0.0, "Vzz_axis": "along ⟨111⟩", "isotope": "27Al", "quadrupole_coupling_size_MHz": 2.65, "highest_NQR_line_MHz": 0.795}, "C": {"Vzz_1e21_V_per_m2": -0.7, "asymmetry": 0.0}}}, "ground_state": {"method": "r²SCAN", "program": "dft", "energy_above_hull_meV_per_atom": 39, "magnetic_order": "none"}, "notes_on_the_results": {"notes": ["Among the atoms of Al, Vzz lies along 4 different directions.", "By Löwdin's projections, Al's p orbital along the axis of Vzz holds 0.92 electrons, and the two across it 0.82 each on average. These counts move charge from anions to cations, so they compare only between sites with like neighbours, and to about 0.03 electron. In our tests an imbalance of under 0.2 electron followed the gradient poorly.", "At V and C, a coarser mesh of k-points may change the gradient by up to a quarter, or by 0.04 × 10²¹ V/m² where it is small.", "Where the asymmetry is near 1, Vzz's sign and axis say little."]}, "run_times": {"this_property": ["r²SCAN single point with electric field gradients, 2 runs (24 atoms): 12 s (500 k-points) and 15 s (686 k-points) on 16 vCPUs (AMD EPYC).", "r²SCAN single point (24 atoms, 500 k-points): 15 s on 16 vCPUs (AMD EPYC).", "Together these used 11 vCPU-minutes."]}}